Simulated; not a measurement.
{"formula": "Fe4O3F5", "space_group": "Pc", "property": "magnetic ordering temperature, exchange couplings and magnons", "method": {"name": "r²SCAN+U (U = 2.5 eV on Fe) fit to collinear orders' energies, with a classical Monte Carlo", "program": "The DFT code and UppASD 6.0.2", "known_error": "On oxides and fluorides with a U it was mostly too low, and came within a quarter of the measured ordering temperature for 7 of 9 in our first test but only 1 of 11 in a second, where it gave 0.1 to 2 times the measured one, and it was far too high for a ferromagnetic iodide."}, "notes": ["The couplings are from the energies of collinear orders, with the relaxed crystal held. 32 runs were made, in cells of up to 48 atoms. The k-meshes have 16 to 32 points.", "The magnons are from linear spin-wave theory without anisotropy.", "The Curie–Weiss temperature is much rougher than an ordering temperature, and can have the wrong sign where couplings compete.", "A coupling's neighbours are the number of such pairs that an atom of its first site has, on average.", "With a U the couplings and magnons may still be too strong. Classical spins order too low, which can hide that in the temperature.", "An element's sites are numbered as they come in the structure.", "The remaining notes are on the crystal's structure and ground state.", "In our tests on five chlorides and bromides, the gap in r²SCAN with a U was up to 1.5 eV too narrow. We have tested no fluoride, whose gap may be several eV too narrow.", "r²SCAN+U can choose the wrong magnetic order, or give one to a crystal that really has none."], "caution": "Some of these results are doubtful; see the notes after them.", "values": {"neel_temperature_K": 337, "mean_field_temperature_K": 684, "curie_weiss_temperature_K": -697, "model_keeps_the_order": true, "magnon_bandwidth_meV": 87, "fastest_magnon_speed_km_per_s": 22, "slowest_magnon_speed_km_per_s": 9.2, "mean_spins_with_what_they_induce_μB": {"Fe1": 5.0, "Fe2": 5.0, "Fe3": 4.0, "Fe4": 5.0}, "chief_couplings": [{"pair": "Fe2–Fe3", "distance_Å": 2.81, "neighbours": 1, "spins": "parallel", "J_meV": 22.3}, {"pair": "Fe2–Fe3", "distance_Å": 3.86, "neighbours": 1, "spins": "opposed", "J_meV": -9.4}, {"pair": "Fe1–Fe2", "distance_Å": 3.07, "neighbours": 1, "spins": "parallel", "J_meV": -13.6}, {"pair": "Fe1–Fe2", "distance_Å": 3.45, "neighbours": 1, "spins": "opposed", "J_meV": -94.1}, {"pair": "Fe1–Fe2", "distance_Å": 3.9, "neighbours": 1, "spins": "opposed", "J_meV": -7.2}, {"pair": "Fe1–Fe4", "distance_Å": 3.34, "neighbours": 1, "spins": "parallel", "J_meV": -10.5}, {"pair": "Fe1–Fe4", "distance_Å": 3.41, "neighbours": 1, "spins": "opposed", "J_meV": -50.1}, {"pair": "Fe1–Fe4", "distance_Å": 3.66, "neighbours": 1, "spins": "opposed", "J_meV": -4.8}, {"pair": "Fe1–Fe3", "distance_Å": 3.44, "neighbours": 1, "spins": "opposed", "J_meV": -23.8}, {"pair": "Fe1–Fe3", "distance_Å": 3.64, "neighbours": 1, "spins": "opposed", "J_meV": -8.1}, {"pair": "Fe1–Fe3", "distance_Å": 3.64, "neighbours": 1, "spins": "opposed", "J_meV": -7.8}, {"pair": "Fe3–Fe4", "distance_Å": 3.46, "neighbours": 1, "spins": "opposed", "J_meV": -33.8}, {"pair": "Fe2–Fe4", "distance_Å": 3.59, "neighbours": 1, "spins": "opposed", "J_meV": -6.3}, {"pair": "Fe2–Fe4", "distance_Å": 3.62, "neighbours": 1, "spins": "opposed", "J_meV": -58.3}, {"pair": "Fe2–Fe4", "distance_Å": 3.62, "neighbours": 1, "spins": "opposed", "J_meV": -26.2}, {"pair": "Fe2–Fe4", "distance_Å": 3.65, "neighbours": 1, "spins": "opposed", "J_meV": -8.6}]}, "structure": {"cell": {"a": 5.551, "b": 4.642, "c": 10.514, "beta": 96.69}, "sites": [["Fe", "2a", 0, 0.1926, 0], ["Fe", "2a", 0.2431, 0.2297, 0.7528], ["Fe", "2a", 0.4848, 0.2744, 0.5333], ["Fe", "2a", 0.7424, 0.2659, 0.2698], ["O", "2a", 0.2144, 0.0391, 0.5961], ["O", "2a", 0.5163, 0.4543, 0.7098], ["O", "2a", 0.969, 0.0338, 0.8345], ["F", "2a", 0.0084, 0.4558, 0.1853], ["F", "2a", 0.2599, 0.4401, 0.935], ["F", "2a", 0.4783, 0.0537, 0.3501], ["F", "2a", 0.7164, 0.0636, 0.0903], ["F", "2a", 0.7841, 0.4576, 0.4473]], "relaxed_in": "r²SCAN+U (U = 2.5 eV on Fe)", "starting_structure": "a calculated one from the Materials Project"}, "ground_state": {"method": "r²SCAN+U", "program": "dft", "energy_above_hull_meV_per_atom": 60, "magnetic_order": "antiferromagnetic"}, "notes_on_the_results": {"notes": ["They are fitted to E = −Σ J e·e over pairs of unit vectors, so a positive J favours parallel spins. There are 20 couplings, out to 3.9 Å, which take in those of longer bonds. Of the couplings, 4 are too small to tell from none, and taken as none. The fit misses the energies by 2.0 meV per spin, where those energies span 170 meV per spin. So large a misfit could hide weak couplings that matter, so the results are rough.", "All of one atom's couplings add up to: Fe1 +172, Fe2 +219, Fe3 +105, Fe4 +177 meV. In such a sum each counts as positive where it favours this order. In the model, parallel spins lie 169 meV per spin above this order, with the structure held.", "In the model this order is stable against every small turn, so no spiral, canting or other order lies lower.", "With the same couplings, quantum spins that all had one S would have mean-field and Curie–Weiss temperatures (S + 1)/S times as large as these classical ones. But the model's moments differ in size, and if the real spins do too, no such factor holds.", "The remaining notes are on the crystal's structure and ground state.", "Another structure of this formula, one from the Materials Project in space group Imm2, lies 23 meV per atom below the crystal."]}, "run_times": {"this_property": ["r²SCAN+U single point, 25 runs (spin-polarised): from 16 s (24 atoms, 32 k-points) to 1.8 min (48 atoms, 24 k-points) on 16 vCPUs, summing to 20 min.", "r²SCAN+U single point, 7 runs (24 atoms, 32 k-points, spin-polarised): 62 s to 2.1 min each on 4 vCPUs (Intel Xeon), summing to 9.6 min.", "UppASD, classical Heisenberg Monte Carlo temperature scan with the model's ground state and spin waves (8 spins and 32 couplings per cell, supercells of some thousands of spins): 22 s on 16 vCPUs (AMD EPYC).", "Together these used 6.1 vCPU-hours."]}}